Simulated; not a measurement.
{"material": "amorphous Ta₆₀Ti₄₀ oxide", "nominal_atomic_percent": {"O": 69.7, "Ta": 18.18, "Ti": 12.12}, "how_its_cells_were_made": "The learned potential PET-MAD-S 1.6 cooled 6 melts of about 99 atoms (starting temperature 3900 to 4400 K) at 86 to 96 K/ps, with its pressure corrected to DFT's, to 45% of their starting temperature, and then to 300 K in a few ps. VASP, in r²SCAN+rVV10 without spin, then relaxed each glass's atoms and volume at 0 K. Springs kept the hot anions from pairing. So fast a quench leaves more disorder than a real glass has, and the composition may really crystallise or unmix.", "cells": 6, "density": {"method": "The volume that VASP's r²SCAN+rVV10 gave after the learned potential's quench.", "known_error": "It was 4% from the measured density (root mean square) in 45 oxide glasses and dense films.", "g_per_cm3": 6.53}, "thermal_conductivity": {"method": "Calculated by the harmonic theory of Allen and Feldman, in r²SCAN+rVV10 without spin, by our plane-wave PAW DFT code. That relaxed each cell's atoms again at its volume, to 0.003 eV/Å, and found its force constants by perturbation theory, at 500 eV and Γ. They were interpolated to 4×4×4 wavevectors, with the long-ranged forces of the Born charges. A mode's diffusivity sums its couplings to the others by the heat flux, and we gave that sum's delta function a Gaussian's standard deviation of 1.2 meV, which is four spacings of the lower half of the modes. The modes have Bose–Einstein statistics, and the structure is frozen at every temperature. Anharmonicity, the long free paths of sound waves, any electrons' heat and a film's interfaces are left out.", "known_error": "It usually reads low, and it failed its check on films. For about 55 bulk oxide glasses at room temperature, it gave a median 0.8 of the measured value, and 0.65 to 1.1 for eight in ten. About a quarter of those were measured as diffusivities, which we multiplied by our own heat capacities. For 19 oxide and nitride films the median was 0.8 too, but that range was 0.5 to 1.6, and it predicted the changes between one laboratory's films no better than assuming none. In–Zn and In–Ga–Zn oxides read 0.45 to 0.75, and no oxide of Hf or Zr could be checked. Other temperatures are nearly unchecked, and the cold values can be much lower still, as Si₃N₄'s was at 100 K.", "numerical_tests": "In tests on three to fourteen oxide cells each, other k-points, a higher cutoff or HSE06 moved the value at 300 K by under 2%. Twice the atoms moved Al₂O₃'s by 2%, and SiO₂'s by −1 ± 8%. VASP's force constants, with our own sum, agreed within 3% in two cells.", "cautions": ["Some of these results are doubtful; see the notes after them."], "at_300_k_w_per_m_k": 0.829, "its_standard_error_over_the_cells": 0.02, "by_cell_at_300_k_w_per_m_k": {"1": 0.782, "2": 0.835, "3": 0.866, "4": 0.774, "5": 0.896, "6": 0.818}, "thermal_diffusivity_at_300_k_mm2_per_s": 0.347, "by_temperature_w_per_m_k": {"100 K": 0.397, "150 K": 0.558, "200 K": 0.676, "250 K": 0.764, "300 K": 0.829, "400 K": 0.913, "500 K": 0.962, "600 K": 0.993}, "notes_on_the_results": {"cautions": ["In cells 1, 2, 3 and 6, some interpolated modes away from Γ are imaginary, and are left out."]}}, "minimum_thermal_conductivity": {"method": "Cahill and Pohl's formula, for comparison, with the speeds of sound from Voigt's averages of VASP's r²SCAN+rVV10 elastic constants. For those a learned potential proposed how the ions follow a strain.", "known_error": "For about 75 oxides and nitrides, the value at 300 K was a median 1.0 times the measured one, and 0.7 to 1.6 for eight in ten. Such cells' Young's moduli average about a fifth under the measured ones, so the speeds are probably a tenth low.", "longitudinal_and_transverse_speeds_km_per_s": [4.75, 2.54], "at_300_k_w_per_m_k": 0.91, "at_high_temperature_w_per_m_k": 1.0}, "thermodynamics": {"method": "Our harmonic sums over the same r²SCAN+rVV10 modes of our DFT code, at constant volume.", "known_error": "They weren't checked against measurements. They leave out anharmonicity, expansion, the glass transition and the configurational entropy.", "heat_capacity_j_per_g_k": {"100 K": 0.147, "150 K": 0.224, "200 K": 0.285, "250 K": 0.331, "300 K": 0.366, "400 K": 0.411, "500 K": 0.438, "600 K": 0.455}, "vibrational_entropy_at_300_k_j_per_k_and_mole_of_atoms": 18.9, "zero_point_energy_mev_per_atom": 73.2}, "vibrations": {"method": "Our sums over the same harmonic r²SCAN+rVV10 modes and Allen–Feldman diffusivities of our DFT code, with the cells pooled. A participation ratio is 1 where all atoms share a mode's energy equally.", "known_error": "They weren't checked against measurements. In four cells of various glasses, VASP's wavenumbers agreed within about 5 cm⁻¹ (root mean square). So small a cell describes the lowest band poorly, and overstates a localised mode's participation ratio.", "columns": ["per cent of the modes", "their mean diffusivity in mm²/s", "per cent of the conductivity at 300 K", "their mean participation ratio at Γ", "per cent of the infrared intensity at Γ, by the Born charges of every cell"], "by_wavenumber_per_cm": {"0 to 100": [8.7, 0.565, 19.2, 0.23, 0.8], "100 to 200": [16.5, 0.381, 23.7, 0.36, 4.7], "200 to 300": [16.7, 0.344, 20.0, 0.42, 13.5], "300 to 400": [14.5, 0.305, 13.9, 0.39, 15.7], "400 to 500": [12.9, 0.258, 9.1, 0.34, 15.8], "500 to 600": [9.8, 0.251, 5.6, 0.26, 18.6], "600 to 700": [9.1, 0.252, 4.3, 0.25, 19.0], "700 to 800": [3.7, 0.273, 1.5, 0.22, 5.3], "800 to 900": [4.4, 0.362, 1.8, 0.22, 4.2], "900 to 1000": [3.4, 0.24, 0.7, 0.15, 2.2], "1000 to 1100": [0.3, 0.063, 0.0, 0.05, 0.1]}}, "dielectric_response": {"method": "Perturbation theory in r²SCAN+rVV10 by our DFT code, on a shifted 2×2×2 mesh, with the ions' part from the harmonic modes at Γ. One soft mode can dominate that part in a cell, so these are medians over every cell.", "known_error": "These weren't themselves checked against measurements. In 356 oxide cells both constants were a median 2% above those of a method in VASP, whose static constant erred by about 25% against measured oxides. That one was 1.6 to 1.8 times too high for five of nine films with much La or Zr, and only 0.4 to 0.6 of the four highest measured constants, those of Nb₂O₅, SrTa₂O₆, LaLuO₃ and a bismuth borate.", "electronic_dielectric_constant": 4.85, "static_dielectric_constant": 25.5, "mean_born_charges_e": {"O": -2.59, "Ta": 6.51, "Ti": 5.16}}, "run_times": ["r²SCAN+rVV10 relaxation, perturbation theory with a field and Allen–Feldman sums in our DFT code, 6 runs (99 atoms): 496 to 710 s each on 16 vCPUs (AMD EPYC)."]}